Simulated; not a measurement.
{"formula": "Cu2InAlSeS3", "space_group": "P1", "property": "dielectric response", "method": {"name": "r²SCAN perturbation theory, at 0 K", "program": "dft"}, "notes": ["In our tests on crystals that have gaps under 1.5 eV and no Pb or Bi, the electronic permittivity was up to 40% off.", "Our six compounds of Cu had electronic permittivities 15 to 38% too high.", "The indices and the reflectance, at normal incidence, hold well below the gap and above the vibrations, and the polarisability is by Clausius and Mossotti's relation. A single permittivity is a mean over directions, and the single index and the reflectance follow from the mean electronic permittivity. The principal indices are listed lowest first, and the birefringence is their spread.", "Tensors have x along a and y in the plane of a and b, and a Born tensor is that of the atom at its site's listed position, with a row for each direction of the field. An element's sites are numbered in the structure's order.", "The listed frequencies are harmonic, at Γ and transverse, with each degenerate set given once. Stability away from Γ wasn't calculated.", "The static permittivity is for a cell that keeps its shape, so it leaves out any part from a piezoelectric strain.", "The remaining notes are on the crystal's structure and ground state.", "r²SCAN puts Cu's and Ag's filled d levels too high, so such a compound's gap is typically 0.6 to 1.1 eV too narrow, and can close."], "caution": "Some of these results are doubtful; see the notes after them.", "structure": {"cell": {"a": 5.475, "b": 5.48, "c": 6.693, "alpha": 113.85, "beta": 114.16, "gamma": 90.2}, "sites": [["Cu", "1a", 0, 0, 0], ["Cu", "1a", 0.2052, 0.7333, 0.4714], ["In", "1a", 0.7319, 0.26, 0.4843], ["Al", "1a", 0.4743, 0.516, 0.9921], ["Se", "1a", 0.5916, 0.1204, 0.7517], ["S", "1a", 0.1283, 0.6495, 0.753], ["S", "1a", 0.3371, 0.392, 0.2228], ["S", "1a", 0.8527, 0.8568, 0.2224]], "relaxed_in": "r²SCAN", "starting_structure": "a calculated one from the Open Quantum Materials Database"}, "values": {"static_permittivity": 9.75, "electronic_permittivity": 7.28, "ionic_permittivity": 2.47, "refractive_index": 2.7, "principal_refractive_indices": [2.679, 2.696, 2.72], "birefringence": 0.041, "reflectance_below_the_gap": 0.211, "electronic_polarisability_Å3_per_formula_unit": 26.5, "static_permittivity_tensor": [[9.54, 0, -0.07], [0, 9.65, 0.04], [-0.07, 0.04, 10.1]], "electronic_permittivity_tensor": [[7.28, -0.03, -0.07], [-0.03, 7.31, 0.07], [-0.07, 0.07, 7.25]], "born_charges_e": [{"site": "Cu1", "mean": 0.79, "tensor": [[0.83, -0.15, 0.03], [0.07, 0.84, -0.08], [0.07, -0.06, 0.69]]}, {"site": "Cu2", "mean": 0.76, "tensor": [[0.69, 0.16, 0.01], [-0.03, 0.73, 0.06], [0.06, 0.1, 0.85]]}, {"site": "In", "mean": 2.92, "tensor": [[2.86, -0.02, 0], [0.04, 2.86, 0.01], [-0.01, -0.03, 3.04]]}, {"site": "Al", "mean": 2.58, "tensor": [[2.53, -0.35, -0.01], [0.33, 2.54, 0], [0, -0.01, 2.66]]}, {"site": "Se", "mean": -1.59, "tensor": [[-1.69, 0.16, 0.63], [-0.01, -1.43, -0.07], [0.53, -0.16, -1.66]]}, {"site": "S1", "mean": -1.83, "tensor": [[-1.94, 0.09, -0.76], [-0.11, -1.69, 0.03], [-0.73, 0.15, -1.87]]}, {"site": "S2", "mean": -1.82, "tensor": [[-1.65, 0.01, 0.08], [-0.11, -1.94, 0.77], [0.19, 0.68, -1.86]]}, {"site": "S3", "mean": -1.8, "tensor": [[-1.64, 0.09, 0.01], [-0.18, -1.92, -0.72], [-0.12, -0.67, -1.85]]}], "infrared_active_frequencies_cm-1": [69, 73, 85, 97, 104, 107, 146, 166, 177, 204, 218, 256, 263, 274, 286, 305, 316, 327, 381, 417, 422], "permittivity_that_each_adds": [0.0, 0.02, 0.12, 0.02, 0.03, 0.05, 0.14, 0.21, 0.16, 0.08, 0.14, 0.14, 0.09, 0.04, 0.06, 0.19, 0.1, 0.12, 0.24, 0.26, 0.27], "other_optical_frequencies_cm-1": [], "highest_polar_longitudinal_frequency_cm-1": 447}, "ground_state": {"method": "r²SCAN", "program": "dft", "energy_above_hull_meV_per_atom": 25, "magnetic_order": "none"}, "notes_on_the_results": {"notes": ["The k-mesh may be coarse for the vibrations. It wasn't refined further, since a small error in their forces would change the static permittivity by under 4%.", "The least direct gap is only 1.03 eV in r²SCAN, whose gaps are usually too narrow, so the electronic permittivity and the figures that follow from it may be too large. In our tests r²SCAN's ε∞ was 7% above measurement in GaAs, but 29% in Cu₂O, whose band edge has d states.", "Of the 2.47 that the ions add to the mean permittivity, 0.27 comes from the vibration at 422 cm⁻¹ (kinetic energy 58% Al and 42% S), 0.26 from that at 417 cm⁻¹ (59% Al and 41% S) and 0.24 from that at 381 cm⁻¹ (56% Al and 40% S). The lowest vibration that adds 0.1 or more is at 85 cm⁻¹ (45% Cu and 40% In), and adds 0.12. The polar vibrations' mean frequency, weighted by what each adds and taken over inverse squares, is 197 cm⁻¹. That leaves out those under 85 cm⁻¹, which together add only 0.02.", "The lowest optical vibration's kinetic energy is 62% Cu, 17% In and 11% Se, and the highest one's 58% Al and 42% S."], "on_the_method": {"known_error": "In our tests against measurements, in r²SCAN, electronic permittivities over 5, in transition metals' compounds, were typically 16% too high (12 crystals), and static ones under 20 in those compounds were 13% off (10, mostly measured at room temperature)."}}, "run_times": {"this_property": ["r²SCAN DFPT Γ-point phonons, permittivity and Born charges with their ground state (8 atoms, 150 k-points, 448-point k-mesh for the density and further k-points of its own for the field's response): 2.3 min on 16 vCPUs (AMD EPYC)."]}}